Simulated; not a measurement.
{"formula": "Cu3Ni(OH)6Cl2", "space_group": "R-3m", "property": "refractive index and optical absorption", "method": {"name": "r²SCAN+U by independent particles, moved to HSE06's gap, without excitons, local fields, phonons or spin–orbit coupling", "program": "dft", "known_error": "We have no test on magnets, and in our tests on 54 other crystals with direct gaps over 1.2 eV, it missed the refractive index measured below the gap by 3% on average."}, "notes": ["The onsets share the error of HSE06's gap. In our tests on 44 magnetic insulators of 3d metals, HSE06 missed the measured gap, mostly an edge of absorption, by 0.7 eV on average, and was usually too wide.", "The remaining notes are on the crystal's structure and ground state.", "r²SCAN+U can choose the wrong magnetic order, or give one to a crystal that really has none."], "caution": "Some of these results are doubtful; see the notes after them.", "structure": {"cell": {"a": 6.879, "c": 13.688}, "sites": [["Cu", "9d", 0.5, 0, 0.5], ["Ni", "3a", 0, 0, 0], ["O", "18h", 0.1254, 0.8746, 0.1057], ["H", "18h", 0.1332, 0.8668, 0.5905], ["Cl", "6c", 0, 0, 0.3121]], "relaxed_in": "r²SCAN+U (U = 2.4 eV on Ni)", "starting_structure": "a calculated one from the Materials Project"}, "values": {"refractive_index_at_long_wavelengths": 1.8, "electronic_permittivity": 3.24, "refractive_index_at_589_nm": 1.84, "refractive_index_at_589_nm_by_polarisation": {"across c": 1.87, "along c": 1.78}, "birefringence_at_long_wavelengths": 0.079, "birefringence_at_589_nm": 0.101, "abbe_number": 27, "onset_of_direct_absorption_at_1_per_μm_eV": 3.89, "onset_above_band_gap_eV": 0.08, "onset_of_direct_absorption_at_10_per_μm_eV": 4.23, "direct_absorption_at_589_nm_per_μm": 0, "efficiency_of_an_ideal_solar_cell_0.5_μm_thick_by_direct_absorption_percent": 0.1}, "ground_state": {"method": "r²SCAN+U", "program": "dft", "energy_above_hull_meV_per_atom": 0, "magnetic_order": "antiferromagnetic", "kind_of_order_is_decided_in_this_method": false}, "notes_on_the_results": {"notes": ["Every transition is moved up by 2.48 eV, which makes the least direct gap 3.88 eV, as in HSE06. The band gap in HSE06 is 3.81 eV, and without phonons nothing is absorbed between the two.", "The transition across r²SCAN+U's least direct gap is weak: its Kane energy 2|p|²/m is 0.03 eV, as a mean over polarisations (0.05 across c and 0.00 along c). No transition at that point up to 3.0 eV higher has a mean Kane energy of 1 eV.", "Some polarisation reaches 1 per μm at 3.88 eV, and at 4.01 eV all of them do, a spread of 0.13 eV. By axis, it is first reached at 3.88 eV across c and 4.01 eV along c.", "Up to 11 eV, the mean ε₂, smoothed, has peaks of 1.6 at 4.7 eV, 1.6 at 5.5 eV and 1.7 at 8.2 eV.", "The shift exceeds the gap that it corrects, so the strength of the absorption near the edge is uncertain. Where that absorption is strong, the index is uncertain too, even at long wavelengths. In a magnet one shift for all transitions is crude, and those within an ion's own shell, which colour many such crystals, are missing. Its magnetic order, with its orbitals, has less symmetry than the given structure, and so adds to any difference between polarisations. Domains, or warmth, would average that part out.", "The order of its spins splits polarisations that the given structure makes alike, so the spread of the onsets is unsure, and the birefringence may owe something to that order.", "The remaining notes are on the crystal's structure and ground state.", "The magnetic order is undecided, since the lowest states are too close to rank with confidence.", "A non-collinear magnetic order, of which none was calculated, is likely to be lower.", "In its magnetic order, a distortion shifts atoms by up to 0.02 Å, which is averaged out in the structure that is given.", "The crystal has moments on Cu, which has no U, and in our tests on such compounds the gap in r²SCAN+U was typically a third of HSE06's."]}, "run_times": {"this_property": ["HSE06 single point with band energies (36 atoms, 24 k-points, bands at 5 k-points, spin-polarised): 1.7 min on 16 vCPUs (AMD EPYC).", "r²SCAN+U single point with independent-particle optics, 2 runs (36 atoms, 108 k-points, spin-polarised): 2.8 min (1 k-point for the optics, 54 empty bands) and 45 min (100 empty bands) on 16 vCPUs (AMD EPYC).", "Together these used 13 vCPU-hours."]}}